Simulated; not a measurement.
{"property": "binding of a point defect to a dislocation", "host": "GaAs", "host_structure": "zinc-blende", "dislocation": "perfect screw dislocation", "burgers_vector": "1/2⟨110⟩, 4.01 Å long", "line": "⟨110⟩", "form": "glide set, reconstructed with a double period, which in r²SCAN lies 0.04 eV/Å above the lowest form found", "defect": "O in place of As", "series": ["Substitutes for As, and its vacancy, at the perfect screw dislocation (glide set) in GaAs, by defect", "O in place of As at the dislocations of GaAs, by dislocation"], "definition": "The defect's energy in the perfect crystal less that at its best place found at the core, each over the same cell without it, so that a positive value means attraction. The defect is defined by the atoms added and removed, and may take any shape. The main value has the Fermi level at the middle of each method's own gap, and on each side the charge that HSE06 makes stable there, among those found. The cores' own bands keep their filling.", "cell": "A periodic cell of 576 atoms, 16.0 Å long along the line, has two straight dislocations of opposite sign. Each lies 20 Å from the nearest other, and the cell was strained to cancel its mean stress, except along the line. They were begun undissociated, and the cell is too small for widely split partials. One dislocation takes the defect.", "method": "Plane-wave PAW DFT in our DFT code, at 0 K, with no vibrations or spin–orbit coupling. Every run has a cutoff of 330 eV (the middle of its fade, and below the program's default for many elements), with our DFT code's larger frozen core for As, and Gaussian smearing of 0.01 eV. r²SCAN relaxed the structures, at its own lattice. The values in HSE06 and a dielectric-dependent r²SCAN hybrid (8.6% exact exchange, which is 1/ε∞ in r²SCAN) are single points on those. Each supercell's energy follows our DFT code's search for lower electronic states, magnetic ones included. The reference is a perfect supercell of 576 atoms with the same length along the line. Forces are under 0.02 eV/Å, at the k-point (¼, ¼, ¼). Charged cells have Kumagai and Oba's correction, with r²SCAN's static permittivity (a mean of 13.7), and the two cells are aligned by the potential at the atoms farthest from the cores. A charge counts only where our own test finds its carriers bound to the defect, and not spread through the cell or along a core. A carrier that only a hybrid's own relaxation would trap is missed.", "search": "At the core the learned potential PET-MAD made 63 relaxations, from unlike sites and from random leaps. At each charge of the main search another learned potential relaxed 43 starts. DFT relaxed 20 structures: the lowest of those and some sites picked for their strain or bonding, and at other charges its own lowest and some with a bond opened. The perfect crystal was searched likewise, with 9 in DFT.", "known_errors": "This kind of calculation missed its small check against measurements. In Si, r²SCAN binds neutral O 44% and neutral B 90% more strongly than measured, and neutral Au 53% more weakly, though measurements average over sites. A weaker check of sites, mostly against images of nitride alloys, passed with 9 of 10: in eight cases in GaN, AlN and diamond (four from one experiment) r²SCAN puts the solute on the observed side of the core, as its size alone would, and in GaN it picks the dislocation that gathers more Al, but not the one that gathers more Mg. Binding energies in other hosts, and the charge levels, are unchecked. In 15 repeats, a cell with 1.8 times the atoms changed r²SCAN's binding by 0.025 eV (3%) on average, and by up to 0.08 eV (20%) for a charged dopant in GaAs. In 5, a longer line changed it by 0.016 eV (1%) on average. In 29 random cases, two searches from different seeds, one twice as wide and neither with exchanges of atoms, gave main values within 0.05 eV in 25. For a vacancy and an interstitial in SiC they differed by 0.6 and 0.7 eV (19 and 66%). In 6 cases the energy at some charge differed by over 0.1 eV, so the other charges and the levels are less sure. On 67 bindings in 14 semiconductors, r²SCAN in VASP differed by 0.024 eV (2%) on average, and at most by 0.18 eV (43%), for Cu in InP. That leaves out five in which VASP ended in another spin state, and those in which it gave no value. In 58 tests of r²SCAN, PBEsol and RPBE on small cells, these settings gave forces within 0.5% of those at 600 eV with the default cores.", "charge": {"at_the_core": -1, "in_the_perfect_crystal": 1}, "binding_energy_eV": {"r²SCAN": 1.93, "HSE06": 1.88, "dielectric-dependent r²SCAN hybrid": 1.99}, "agreement": "All find attraction. They span 0.11 eV, or 6% of their mean size.", "by_charge": {"+1": {"r²SCAN at the core": "3 Ga at 1.92–1.99 Å, 0.0 μB", "r²SCAN in the perfect crystal": "3 Ga at 2.01 Å, 0.0 μB", "binding_eV": {"r²SCAN": 1.47, "HSE06": 1.54}}, "0": {"r²SCAN at the core": "3 Ga at 1.95–2.00 Å, 1.0 μB, and metastable, as freeing carriers to a band gains 0.47 eV", "r²SCAN in the perfect crystal": "3 Ga at 2.00 Å, 1.0 μB"}, "−1": {"r²SCAN at the core": "3 Ga at 1.96–1.97 Å, 0.0 μB", "r²SCAN in the perfect crystal": "3 Ga at 1.93–2.03 Å, 0.0 μB", "binding_eV": {"r²SCAN": 2.42, "HSE06": 2.46}}, "−2": {"r²SCAN at the core": "3 Ga at 1.96–2.00 Å, 1.0 μB, but not stable while the clean core is neutral, so the core itself may hold these carriers", "r²SCAN in the perfect crystal": "not calculated"}, "−3": {"r²SCAN at the core": "3 Ga at 1.95–2.00 Å, 0.0 μB, but not stable while the clean core is neutral, so the core itself may hold these carriers", "r²SCAN in the perfect crystal": "leaves electrons in a band"}}, "charge_levels": {"about": "Transitions between the charges that count, in eV above the perfect crystal's valence edge, so with no shallow, hydrogen-like ones. HSE06 has only the charges that r²SCAN makes stable in or near its gap, at the core or in the crystal. The core's are given only within the window in which the clean core stays neutral, as judged by the clean array's bands and by opening a bond to trap two carriers. Here it's narrowed by a deeper trap, which separate runs found by relaxing a guest's charged form without the guest.", "r²SCAN": {"crystal's_gap": 0.96, "in_the_perfect_crystal": {"+1/−1": 0.72}, "window": [0.14, 0.79], "at_the_core": {"+1/−1": 0.25}, "binding_eV_with_the_Fermi_level_at_the_window's_ends": [1.47, 2.42]}, "HSE06": {"crystal's_gap": 1.36, "in_the_perfect_crystal": {"+1/−1": 0.97}, "window": [0.17, 1.1], "at_the_core": {"+1/−1": 0.51}, "binding_eV_with_the_Fermi_level_at_the_window's_ends": [1.54, 2.46]}}, "by_place": {"about": "r²SCAN's binding at each unlike place that it relaxed, with the charge +1 there and in the perfect crystal. It leaves out 3 where the defect didn't hold that charge or the other dislocation changed, which may be lower.", "columns": ["x from the core's middle (Å)", "y", "the clean site's volume (% over the crystal's)", "nearest atoms", "binding (eV)"], "rows": [[0.8, -0.6, 5.5, "3 Ga at 1.92–1.99 Å", 1.47], [3.1, 2.7, 2.8, "3 Ga at 1.96–1.98 Å", 1.12], [4.0, 0.2, -3.6, "3 Ga at 1.96–2.00 Å", 0.66], [10.2, 9.4, 0.2, "3 Ga at 2.01–2.02 Å", 0.03, "between the dislocations"]]}, "structures_in_r²SCAN": {"about": "Of the main states. Atoms are given in Å from the guest, with z along the line, and at the core y normal to {111}. The crystal's nearest neighbours are 2.45 Å apart. A Löwdin charge depends on its basis, and suits only a comparison of the two places.", "clean_core": {"period_ang": 8.02, "in_8.02_ang_of_line": {"rings_of_3_4_5_or_7_atoms": {"5": 4, "7": 8}, "atoms_without_their_four_usual_neighbours": {"As bonded to 1 As and 3 Ga": 2, "Ga bonded to 3 As and 1 Ga": 2}}, "shortest_and_longest_bonds_ang": {"Ga–As": [2.39, 2.62], "As–As": [2.59, 2.59], "Ga–Ga": [2.61, 2.61]}, "least_and_greatest_bond_angle_deg": [91, 127]}, "at_the_core": {"ang_from_the_core's_middle": 1.0, "clean_site's_Voronoi_volume_percent_over_the_crystal's": 5.5, "clean_site's_neighbours": {"As": 1, "Ga": 3}, "electron's_potential_energy_at_the_clean_site_over_the_far_atoms'_eV": -0.39, "nearest_atoms": "3 Ga at 1.96–1.97 Å", "ang_off_its_site": 0.92, "host_atoms_that_moved_over_0.3_bonds": 0, "Lowdin_charge_e": -0.67, "moment_added_to_the_cell_muB": 0.0, "charge_correction_eV": 0.04, "atoms": ["O 0.00 0.00 0.00", "Ga -1.50 1.07 -0.66", "Ga -0.19 -1.94 -0.22", "Ga 1.68 0.85 0.58", "As 3.01 0.18 -1.51", "As -0.20 0.31 3.49", "As 0.91 -2.98 1.78", "As -3.71 0.36 0.51", "As 0.89 -2.96 -2.20", "As -2.51 -2.83 -0.82", "Ga -1.80 1.22 -3.20", "As -1.63 3.52 -0.15", "As 1.74 3.34 1.23", "As 3.12 0.19 2.49", "Ga 1.98 0.99 -3.58", "Ga -0.25 -2.08 3.74", "Ga 3.22 -2.24 -1.88"]}, "in_the_perfect_crystal": {"nearest_atoms": "3 Ga at 2.01 Å", "ang_off_its_site": 0.49, "host_atoms_that_moved_over_0.3_bonds": 0, "Lowdin_charge_e": -0.67, "moment_added_to_the_cell_muB": 0.0, "charge_correction_eV": 0.06, "atoms": ["O 0.00 0.00 0.00", "Ga -1.16 0.82 1.43", "Ga -0.16 -1.99 -0.28", "Ga 1.82 0.82 -0.28", "Ga -1.61 1.14 -2.79", "As -0.19 0.14 3.59", "As 0.94 -3.07 1.63", "As 3.21 0.14 1.63", "As -1.34 3.32 1.52", "As -3.57 0.15 1.52", "As 3.12 0.15 -2.32", "As 0.89 -2.99 -2.32", "As 2.00 3.32 -0.39", "As -2.46 -2.99 -0.39", "Ga 3.26 -2.31 1.64", "Ga -0.22 -2.31 3.65", "Ga 2.10 0.97 3.65"]}}, "run_times": ["r²SCAN relaxation of the host alone in the dipole's cell, with a search for lower electronic states, in our DFT code (576 atoms): 50 s on one H100.", "a search of a defect's sites and shapes, with the learned potential PET-MAD, 2 runs (576 atoms): 230 to 309 s each on 16 vCPUs (AMD EPYC, Intel Xeon).", "r²SCAN relaxation of the defect in the dipole's cell, with a search for lower electronic states, in our DFT code, 20 runs (576 atoms): 50 to 333 s each on one H100.", "relaxations with a learned potential, and not DFT, 9 runs (576 atoms): 5 to 12 s each on one shared H100.", "r²SCAN relaxation of the host after the guest has left, in the dipole's cell, with a search for lower electronic states, in our DFT code, 8 runs (576 atoms): 55 to 74 s each on one H100.", "HSE06 single point of the defect in the dipole's cell, with a search for lower electronic states, in our DFT code, 3 runs (576 atoms): 110 to 111 s each on one H100.", "HSE06 single point of the host alone in the dipole's cell, with a search for lower electronic states, in our DFT code (576 atoms): 85 s on one H200.", "r²SCAN relaxation of carriers that the clean core traps, in the dipole's cell, with a search for lower electronic states, in our DFT code, 3 runs (576 atoms): 52 to 392 s each on one H200.", "HSE06 single point of carriers that the clean core traps, in the dipole's cell, with a search for lower electronic states, in our DFT code, 2 runs (576 atoms): 87 to 94 s each on one H200.", "r²SCAN relaxation of carriers that the clean core traps, in the dipole's cell, with a search for lower electronic states, in our DFT code (576 atoms): 57 s on one H100.", "dielectric-dependent r²SCAN hybrid single point of the defect in the dipole's cell, with a search for lower electronic states, in our DFT code (576 atoms): 134 s on one H100.", "dielectric-dependent r²SCAN hybrid single point of the host alone in the dipole's cell, with a search for lower electronic states, in our DFT code (576 atoms): 117 s on one H200.", "r²SCAN relaxation of the host alone in the perfect supercell, with a search for lower electronic states, in our DFT code (576 atoms): 41 s on one H100.", "r²SCAN relaxation of the defect in the perfect supercell, with a search for lower electronic states, in our DFT code, 9 runs (576 atoms): 45 to 112 s each on one H100.", "HSE06 single point of the defect in the perfect supercell, with a search for lower electronic states, in our DFT code, 2 runs (576 atoms): 108 to 112 s each on one H100.", "HSE06 single point of the host alone in the perfect supercell, with a search for lower electronic states, in our DFT code (576 atoms): 87 s on one H200.", "dielectric-dependent r²SCAN hybrid single point of the defect in the perfect supercell, with a search for lower electronic states, in our DFT code (576 atoms): 129 s on one H100.", "dielectric-dependent r²SCAN hybrid single point of the host alone in the perfect supercell, with a search for lower electronic states, in our DFT code (576 atoms): 114 s on one H200."]}